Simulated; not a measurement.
{"fragment": "Al(CH3)3", "formula": "AlC3H9", "covered_by": "Al*, 14 in the cell, or 13.8 a nm²", "face": "Ru(0001)", "about": "Part of a network of reactions for the thermal atomic layer deposition of Ru on itself. The slab was cut from the crystal at rev-vdW-DF2's lattice (a = 2.711, c = 4.276 Å), and is 6.4 Å thick, with its lowest 50% of atoms held. In rev-vdW-DF2's tests of this slab with Cl, CO and an adatom, a finer k-mesh than the energies' moved an energy of adsorption by up to 0.01 eV (0.5%), a wider cell (where the site was the same) by 0.01 eV (0.6%), and more held layers by 0.07 eV (3.3%), where the percentages are of those energies' mean size.", "method": "Plane-wave PAW DFT in our DFT code. rev-vdW-DF2 made the structures and vibrations, from starts that learned potentials proposed, and r²SCAN+rVV10, optB88-vdW and RPBE are single points on those structures. optB88-vdW is close kin to rev-vdW-DF2, so their agreement shows little. RPBE has no dispersion, so it binds large fragments too weakly, to the slab and to each other. A star marks what is adsorbed. Energies are electronic, with no zero-point energy unless they say so. PET-MAD ran with D3 dispersion. The slab is Ru64, with its lowest 32 atoms held, in a cell of 1.02 nm² by 25 Å, with a dipole correction. Its k-mesh is 2×2 shifted for structures and 3×3 shifted for energies, which are extrapolated from a Gaussian smearing of 0.2 eV. Each energy had a search for lower electronic states. rev-vdW-DF2's also tested for a magnet, and the other methods have spin only where it found one. In a bond or a structure the slab's atoms are marked (s) and the layer's (l), and z is from the slab's highest atom under the layer alone. Atoms count as bonded within 1.22 times the sum of their covalent radii plus 0.1 Å, and hollows of different stacking aren't told apart. Wavenumbers are with the slab held still, so by the reduced mass the stretch of a bond to one of its atoms is too low, by up to about half where that atom is much the lighter. The layer is held still too, so the stretch of a heavy atom's bond to one of its light atoms can be several times too low. The layer serves as the surface. Its atoms stay near their places in the lowest arrangement found in which all touch the slab, and none of the slab's moves by over about 1.8 Å. Each energy is taken against that layer alone. Whatever the equation names is added to the whole layer. Whether such a layer would form, or last at a process's temperature, isn't tested here.", "the_layer_alone_in_rev-vdW-DF2": {"copies_by_their_bonds": {"Al to 3 Ru": 14}, "contacts_of_bonding_length_between_copies": {"Al–Al": 36}}, "known_errors": ["Against 9 binding energies of H, O and small molecules on Ru, Rh and Ir, derived from measurements, the mean absolute error was 0.33 eV (29% of the mean size) in rev-vdW-DF2, 0.49 (43%) in r²SCAN+rVV10, 0.33 (29%) in optB88-vdW and 0.29 (25%) in RPBE. In rev-vdW-DF2, all of them were too strong. RPBE's error is mostly that of NH₃ and two alkanes, which it binds too weakly or not at all. In rev-vdW-DF2, 7 differences between them of over 0.2 eV (0.61 on average) were 25% off, and 100% had the right sign. So rev-vdW-DF2 missed our pass mark (0.2 eV and 25%, with differences under 50% off and 85% right in sign). Trends between faces are barely tested. No measured case had a halogen, a precursor or a large ligand, or was on Mo or a compound.", "In all 26 whole reactions that were checked against tabulated enthalpies (of metal halides, carbonyls and RuO₄), all four methods put the way from the gaseous precursor to the film too far uphill, by a mean 1.6 to 1.9 eV a molecule (47% to 57% of the mean size). Their spread doesn't show this error, and how it's shared among the steps is unknown.", "That check is of clean faces. Among spectators only two values were checked, water's binding among O on Ru and CO's barrier to burning among O on Rh (with 0.44 of a layer, against the measured 0.5), and the mean absolute error was 0.18 eV (20% of the mean size) in rev-vdW-DF2, 0.33 (37%) in r²SCAN+rVV10, 0.18 (21%) in optB88-vdW and 0.27 (30%) in RPBE. These are too few for a pass.", "A lower arrangement may exist. A fragment that is no step's reactant has seldom had such a start.", "Of 161 random states and tops on covered faces, a search twice as long from another seed found one lower by over 0.1 eV for 29 (18%), by 1.12 eV at most, and only a higher one for 25. It found one for 1 of the 2 that had none.", "In 14 random cases with no spin in the narrower cells, VASP's r²SCAN+rVV10 gave the saddles' heights over their two ends within 0.008 eV of this program's on average (1.0% of their mean size), and 0.04 eV at worst."], "search": "The learned potential PET-MAD relaxed 112 starts, and then 64 changes to the lowest. The starts brought the free molecule down onto the layer, and as that could bond its centre to the surface, 48 more were docked. Another learned potential relaxed the lowest again, with more starts. DFT relaxed 5 of the proposed structures.", "reaction": "Al(CH3)3(g) → Al(CH3)3*", "its_energy_eV": {"covered": {"rev-vdW-DF2": -0.57, "r²SCAN+rVV10": -0.61, "optB88-vdW": -0.64, "RPBE": 0.18, "range": "0.82 eV, 164% of their mean size (0.07 eV without RPBE)", "signs": "differ, but only by RPBE's"}, "clean": {"rev-vdW-DF2": -1.86, "r²SCAN+rVV10": -2.34, "optB88-vdW": -1.74, "RPBE": -0.36}}, "rise_from_the_clean_face_eV": {"rev-vdW-DF2": 1.3, "r²SCAN+rVV10": 1.73, "optB88-vdW": 1.09, "RPBE": 0.53, "range": "1.20 eV, 103% of their mean size (0.64 eV without RPBE)", "signs": "agree"}, "in_rev-vdW-DF2": {"bonded": "Al to 2 Al", "bonded_on_the_clean_face": "Al to 3 Ru; C to 1 Ru (×3)", "bonds_to_the_slab_Å": {"Al1–Al(l)": [3.06, 3.16]}, "own_bonds_Å": {"Al1–C2": 1.98, "Al1–C6": 2.0, "Al1–C10": 1.99}, "bader_charge_e": -0.17, "bader_charges_e": {"Al1": 2.11, "C2": -0.7, "C6": -0.7, "C10": -0.69}, "work_function_eV": {"the_layer_alone": 4.55, "with_it": 4.75}, "wavenumbers_cm-1": "35 42 43 71 98 115 153 155 165 182 188 194 490 532 546 559 594 618 672 699 710 1145 1152 1163 1381 1385 1388 1392 1393 1402 2884 2897 2897 2967 2969 2971 2990 3001 3004", "structure_Å": "Al1 0.00 0.00 4.84; C2 -1.92 -0.04 5.35; H3 -2.52 0.77 4.91; H4 -2.43 -0.99 5.14; H5 -1.94 0.10 6.45; C6 0.92 1.74 5.20; H7 0.43 2.66 4.85; H8 1.97 1.76 4.87; H9 0.93 1.78 6.31; C10 1.09 -1.57 5.41; H11 0.68 -2.55 5.14; H12 2.14 -1.53 5.08; H13 1.10 -1.52 6.52; Al(l) 0.15 -1.31 2.07; Al(l) 0.14 1.44 2.03"}, "notes": ["Al(CH3)3* is bound differently on the clean face (Al to 3 Ru; C to 1 Ru (×3)), so the two faces' values are of unlike states."], "doubts": ["Some of these results are doubtful; see the notes after them."], "notes_on_the_results": {"doubts": ["In rev-vdW-DF2 2 of 5 starts of Al(CH3)3* didn't stay as they were. The lowest of those became Al(CH3)2* + CH3*, 0.46 eV below the given state, which may be short-lived.", "In rev-vdW-DF2 2 of 5 starts of Al(CH3)3* on the clean face didn't stay as they were. The lowest of those became Al(CH3)* + 2 CH3*, 0.56 eV below the given state, which may be short-lived."]}, "run_times": ["a search for a fragment's layers with the learned potential PET-MAD (84 atoms): 786 s on 16 vCPUs (AMD EPYC).", "anneals by molecular dynamics, and relaxations with a learned potential, and not DFT (78 atoms): 122 s on one shared H100.", "relaxations with a learned potential, and not DFT, 2 runs (78 to 91 atoms): 1 to 28 s each on one shared H100.", "rev-vdW-DF2 relaxation of a slab in our DFT code, 8 runs (78 to 91 atoms): 26 to 434 s each on 16 vCPUs (AMD EPYC, Intel Xeon).", "rev-vdW-DF2 single point on a slab in our DFT code, with a search for lower electronic states, 5 runs (78 to 91 atoms): 35 to 893 s each on 16 vCPUs (AMD EPYC, Intel Xeon).", "a search for a fragment's poses with the learned potential PET-MAD (91 atoms): 1,864 s on 16 vCPUs (Intel Xeon).", "r²SCAN+rVV10 single point on a slab in our DFT code, with a search for lower electronic states, 2 runs (78 to 91 atoms): 173 to 201 s each on 16 vCPUs (AMD EPYC, Intel Xeon).", "optB88-vdW single point on a slab in our DFT code, with a search for lower electronic states, 2 runs (78 to 91 atoms): 73 to 203 s each on 16 vCPUs (AMD EPYC, Intel Xeon).", "RPBE single point on a slab in our DFT code, with a search for lower electronic states, 2 runs (78 to 91 atoms): 56 to 59 s each on 16 vCPUs (AMD EPYC, Intel Xeon).", "rev-vdW-DF2 force constants of an adsorbate by finite differences in our DFT code, 3 runs (91 atoms): 510 to 779 s each on 16 vCPUs (AMD EPYC, Intel Xeon)."]}